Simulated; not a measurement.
{"material": "amorphous Hf₀.₆Ga₀.₄O₁.₈ on GaN", "family": "amorphous insulators on GaN and silicon carbide", "design": {"channel": "GaN", "host": "Hf", "guest": "Ga", "share": 0.4, "nitrogen": 0}, "what": "one periodic stack of amorphous Hf₀.₆Ga₀.₄O₁.₈ and GaN(0001), with two interfaces", "formula": "Ga136Hf24H18N120O81", "method": "Quenched from the melt with the learned potential PET-MAD, and partly relaxed in r²SCAN with the channel's inner planes held. The barriers use this stack's line-up, HSE06 edges for the channel, and dielectric-dependent PBE0 edges for the vibrating glass. The channel is two mirrored halves, whose backs are capped with hydrogen and face each other across a gap.", "check_against_measurements": {"summary": "Barriers for holes were compared with 18 photoemission values from three groups, mostly of simple oxides on GaN. A change of insulator within one group's values was 0.63 eV off, against 1.03 eV for predicting no change, but among the metal oxides alone it was hardly better than predicting no change. Barriers for electrons failed the same check (1.6 eV off, no better than no change), and oxynitrides, the interface's own dipole and the other properties are unchecked.", "properties": {"barrier for holes": {"bar": "missed, with an error in a change of 0.63 eV, where 0.5 was allowed and predicting no change gives 1.03", "least_change_taken_as_resolved": "0.65 eV"}}, "failed": {"barrier for electrons": "an error in a change of 1.63 eV, against a bar of 0.50 and 1.60 for predicting no change"}}, "caveats": ["The hybrid's gaps of these glasses can miss those of real films by about 2 eV either way. Silica's is 9.9 eV against a measured 8.9 (Afanas'ev and Stesmans, 2000), and MgO's barriers on GaN are 2.3 eV for holes and 0.1 for electrons, against a measured 1.2 and 2.8 (Supardan and colleagues, 2019)."], "caution": "Some of these results are doubtful; see the notes after them.", "against_photoemission": "This very pair wasn't compared. In the check's HfO₂ on GaN, the barrier for holes is 0.31 eV above the median of 2 series of measurements (whose values span 1.3 eV). This design may miss by another amount.", "quench_ps": 13.8, "barriers_ev": {"electrons": 2.104, "holes": 0.516}, "r2scan_gap_at_one_k_point_ev": 2.107, "largest_force_left_ev_angstrom": 0.074, "structure_from_learned_potential": {"lattice_angstrom": [[9.567, 5.524, 0.0], [-9.567, 5.524, 0.0], [0.0, 0.0, 46.444]], "sites_fractional": [["Ga", 0.0033, 0.501, 0.6043], ["Ga", 0.1676, 0.8298, 0.6038], ["Ga", 0.0003, 0.9998, 0.6046], ["Ga", 0.162, 0.3286, 0.6039], ["Ga", 0.335, 0.6654, 0.6014], ["Ga", 0.3297, 0.1613, 0.6037], ["Ga", 0.4997, 0.4979, 0.6028], ["Ga", 0.6701, 0.8346, 0.6028], ["Ga", 0.4976, 0.0002, 0.603], ["Ga", 0.6667, 0.3313, 0.6042], ["Ga", 0.8325, 0.6641, 0.6036], ["Ga", 0.8327, 0.1689, 0.6039], ["N", 0.1679, 0.6649, 0.5894], ["N", 0.3306, 0.9969, 0.5892], ["N", 0.1644, 0.164, 0.5899], ["N", 0.3313, 0.4947, 0.5902], ["N", 0.5031, 0.8348, 0.5901], ["N", 0.4983, 0.33, 0.5908], ["N", 0.6669, 0.6658, 0.5894], ["N", 0.835, 0.0024, 0.5908], ["N", 0.6659, 0.1665, 0.5898], ["N", 0.8347, 0.499, 0.5909], ["N", 0.9997, 0.8319, 0.5912], ["N", 0.999, 0.3336, 0.5898], ["Ga", 0.1663, 0.6663, 0.5477], ["Ga", 0.3328, 0.9996, 0.5478], ["Ga", 0.1663, 0.1662, 0.5481], ["Ga", 0.3327, 0.4986, 0.5479], ["Ga", 0.5007, 0.8341, 0.5478], ["Ga", 0.4997, 0.3324, 0.5483], ["Ga", 0.6669, 0.6666, 0.5477], ["Ga", 0.8341, 0.0009, 0.5483], ["Ga", 0.6668, 0.1669, 0.548], ["Ga", 0.8338, 0.4997, 0.5484], ["Ga", 0.0003, 0.8335, 0.5485], ["Ga", 1.0, 0.3336, 0.5481], ["N", 0.0, 0.5, 0.5344], ["N", 0.1667, 0.8333, 0.5344], ["N", 0.0, 0.0, 0.5344], ["N", 0.1667, 0.3333, 0.5344], ["N", 0.3333, 0.6667, 0.5344], ["N", 0.3333, 0.1667, 0.5344], ["N", 0.5, 0.5, 0.5344], ["N", 0.6667, 0.8333, 0.5344], ["N", 0.5, 0.0, 0.5344], ["N", 0.6667, 0.3333, 0.5344], ["N", 0.8333, 0.6667, 0.5344], ["N", 0.8333, 0.1667, 0.5344], ["Ga", 0.0, 0.5, 0.4923], ["Ga", 0.1667, 0.8333, 0.4923], ["Ga", 0.0, 0.0, 0.4923], ["Ga", 0.1667, 0.3333, 0.4923], ["Ga", 0.3333, 0.6667, 0.4923], ["Ga", 0.3333, 0.1667, 0.4923], ["Ga", 0.5, 0.5, 0.4923], ["Ga", 0.6667, 0.8333, 0.4923], ["Ga", 0.5, 0.0, 0.4923], ["Ga", 0.6667, 0.3333, 0.4923], ["Ga", 0.8333, 0.6667, 0.4923], ["Ga", 0.8333, 0.1667, 0.4923], ["N", 0.1667, 0.6667, 0.4785], ["N", 0.3333, 1.0, 0.4785], ["N", 0.1667, 0.1667, 0.4785], ["N", 0.3333, 0.5, 0.4785], ["N", 0.5, 0.8333, 0.4785], ["N", 0.5, 0.3333, 0.4785], ["N", 0.6667, 0.6667, 0.4785], ["N", 0.8333, 1.0, 0.4785], ["N", 0.6667, 0.1667, 0.4785], ["N", 0.8333, 0.5, 0.4785], ["N", 0.0, 0.8333, 0.4785], ["N", 1.0, 0.3333, 0.4785], ["Ga", 0.1667, 0.6667, 0.4364], ["Ga", 0.3333, 1.0, 0.4364], ["Ga", 0.1667, 0.1667, 0.4364], ["Ga", 0.3333, 0.5, 0.4364], ["Ga", 0.5, 0.8333, 0.4364], ["Ga", 0.5, 0.3333, 0.4364], ["Ga", 0.6667, 0.6667, 0.4364], ["Ga", 0.8333, 1.0, 0.4364], ["Ga", 0.6667, 0.1667, 0.4364], ["Ga", 0.8333, 0.5, 0.4364], ["Ga", 0.0, 0.8333, 0.4364], ["Ga", 1.0, 0.3333, 0.4364], ["N", 0.0, 0.5, 0.4226], ["N", 0.1667, 0.8333, 0.4226], ["N", 0.0, 0.0, 0.4226], ["N", 0.1667, 0.3333, 0.4226], ["N", 0.3333, 0.6667, 0.4226], ["N", 0.3333, 0.1667, 0.4226], ["N", 0.5, 0.5, 0.4226], ["N", 0.6667, 0.8333, 0.4226], ["N", 0.5, 0.0, 0.4226], ["N", 0.6667, 0.3333, 0.4226], ["N", 0.8333, 0.6667, 0.4226], ["N", 0.8333, 0.1667, 0.4226], ["Ga", 0.0, 0.5, 0.3804], ["Ga", 0.1667, 0.8333, 0.3804], ["Ga", 0.0, 0.0, 0.3804], ["Ga", 0.1667, 0.3333, 0.3804], ["Ga", 0.3333, 0.6667, 0.3804], ["Ga", 0.3333, 0.1667, 0.3804], ["Ga", 0.5, 0.5, 0.3804], ["Ga", 0.6667, 0.8333, 0.3804], ["Ga", 0.5, 0.0, 0.3804], ["Ga", 0.6667, 0.3333, 0.3804], ["Ga", 0.8333, 0.6667, 0.3804], ["Ga", 0.8333, 0.1667, 0.3804], ["N", 0.1667, 0.6667, 0.3666], ["N", 0.3333, 1.0, 0.3666], ["N", 0.1667, 0.1667, 0.3666], ["N", 0.3333, 0.5, 0.3666], ["N", 0.5, 0.8333, 0.3666], ["N", 0.5, 0.3333, 0.3666], ["N", 0.6667, 0.6667, 0.3666], ["N", 0.8333, 1.0, 0.3666], ["N", 0.6667, 0.1667, 0.3666], ["N", 0.8333, 0.5, 0.3666], ["N", 0.0, 0.8333, 0.3666], ["N", 1.0, 0.3333, 0.3666], ["H", 0.3333, 1.0, 0.3447], ["H", 0.1667, 0.1667, 0.3447], ["H", 0.3333, 0.5, 0.3447], ["H", 0.5, 0.8333, 0.3447], ["H", 0.6667, 0.6667, 0.3447], ["H", 0.6667, 0.1667, 0.3447], ["H", 0.8333, 0.5, 0.3447], ["H", 0.0, 0.8333, 0.3447], ["H", 1.0, 0.3333, 0.3447], ["Ga", 0.0012, 0.4987, 0.9996], ["Ga", 0.1688, 0.8338, 0.9999], ["Ga", 0.0067, 0.003, 0.998], ["Ga", 0.1743, 0.3397, 0.9989], ["Ga", 0.3303, 0.6686, 0.0022], ["Ga", 0.3351, 0.1661, 0.0013], ["Ga", 0.502, 0.5018, 0.001], ["Ga", 0.6687, 0.8357, 0.0074], ["Ga", 0.5001, 0.0056, 0.9981], ["Ga", 0.6662, 0.3381, 0.998], ["Ga", 0.8395, 0.6684, 0.9999], ["Ga", 0.8368, 0.1728, 0.0007], ["N", 0.165, 0.6669, 0.0151], ["N", 0.3339, 0.9986, 0.0145], ["N", 0.1676, 0.1695, 0.0134], ["N", 0.3379, 0.5052, 0.0144], ["N", 0.5022, 0.8387, 0.0135], ["N", 0.5009, 0.336, 0.0142], ["N", 0.672, 0.6695, 0.014], ["N", 0.838, 0.0026, 0.013], ["N", 0.6666, 0.1708, 0.0126], ["N", 0.8324, 0.4994, 0.0137], ["N", 0.0023, 0.8365, 0.0131], ["N", 0.0064, 0.3351, 0.0138], ["Ga", 0.1654, 0.6665, 0.0563], ["Ga", 0.3331, 0.9994, 0.056], ["Ga", 0.1668, 0.1674, 0.0555], ["Ga", 0.3334, 0.4998, 0.0562], ["Ga", 0.4986, 0.8345, 0.0566], ["Ga", 0.5006, 0.3333, 0.0559], ["Ga", 0.6676, 0.6652, 0.0567], ["Ga", 0.8365, 0.0025, 0.0563], ["Ga", 0.666, 0.1676, 0.0551], ["Ga", 0.833, 0.4991, 0.0555], ["Ga", 0.0007, 0.834, 0.0554], ["Ga", 0.0019, 0.3346, 0.0557], ["N", 0.0, 0.5, 0.0697], ["N", 0.1667, 0.8333, 0.0697], ["N", 0.0, 0.0, 0.0697], ["N", 0.1667, 0.3333, 0.0697], ["N", 0.3333, 0.6667, 0.0697], ["N", 0.3333, 0.1667, 0.0697], ["N", 0.5, 0.5, 0.0697], ["N", 0.6667, 0.8333, 0.0697], ["N", 0.5, 0.0, 0.0697], ["N", 0.6667, 0.3333, 0.0697], ["N", 0.8333, 0.6667, 0.0697], ["N", 0.8333, 0.1667, 0.0697], ["Ga", 0.0, 0.5, 0.1118], ["Ga", 0.1667, 0.8333, 0.1118], ["Ga", 0.0, 0.0, 0.1118], ["Ga", 0.1667, 0.3333, 0.1118], ["Ga", 0.3333, 0.6667, 0.1118], ["Ga", 0.3333, 0.1667, 0.1118], ["Ga", 0.5, 0.5, 0.1118], ["Ga", 0.6667, 0.8333, 0.1118], ["Ga", 0.5, 0.0, 0.1118], ["Ga", 0.6667, 0.3333, 0.1118], ["Ga", 0.8333, 0.6667, 0.1118], ["Ga", 0.8333, 0.1667, 0.1118], ["N", 0.1667, 0.6667, 0.1256], ["N", 0.3333, 1.0, 0.1256], ["N", 0.1667, 0.1667, 0.1256], ["N", 0.3333, 0.5, 0.1256], ["N", 0.5, 0.8333, 0.1256], ["N", 0.5, 0.3333, 0.1256], ["N", 0.6667, 0.6667, 0.1256], ["N", 0.8333, 1.0, 0.1256], ["N", 0.6667, 0.1667, 0.1256], ["N", 0.8333, 0.5, 0.1256], ["N", 0.0, 0.8333, 0.1256], ["N", 1.0, 0.3333, 0.1256], ["Ga", 0.1667, 0.6667, 0.1678], ["Ga", 0.3333, 1.0, 0.1678], ["Ga", 0.1667, 0.1667, 0.1678], ["Ga", 0.3333, 0.5, 0.1678], ["Ga", 0.5, 0.8333, 0.1678], ["Ga", 0.5, 0.3333, 0.1678], ["Ga", 0.6667, 0.6667, 0.1678], ["Ga", 0.8333, 1.0, 0.1678], ["Ga", 0.6667, 0.1667, 0.1678], ["Ga", 0.8333, 0.5, 0.1678], ["Ga", 0.0, 0.8333, 0.1678], ["Ga", 1.0, 0.3333, 0.1678], ["N", 0.0, 0.5, 0.1815], ["N", 0.1667, 0.8333, 0.1815], ["N", 0.0, 0.0, 0.1815], ["N", 0.1667, 0.3333, 0.1815], ["N", 0.3333, 0.6667, 0.1815], ["N", 0.3333, 0.1667, 0.1815], ["N", 0.5, 0.5, 0.1815], ["N", 0.6667, 0.8333, 0.1815], ["N", 0.5, 0.0, 0.1815], ["N", 0.6667, 0.3333, 0.1815], ["N", 0.8333, 0.6667, 0.1815], ["N", 0.8333, 0.1667, 0.1815], ["Ga", 0.0, 0.5, 0.2237], ["Ga", 0.1667, 0.8333, 0.2237], ["Ga", 0.0, 0.0, 0.2237], ["Ga", 0.1667, 0.3333, 0.2237], ["Ga", 0.3333, 0.6667, 0.2237], ["Ga", 0.3333, 0.1667, 0.2237], ["Ga", 0.5, 0.5, 0.2237], ["Ga", 0.6667, 0.8333, 0.2237], ["Ga", 0.5, 0.0, 0.2237], ["Ga", 0.6667, 0.3333, 0.2237], ["Ga", 0.8333, 0.6667, 0.2237], ["Ga", 0.8333, 0.1667, 0.2237], ["N", 0.1667, 0.6667, 0.2375], ["N", 0.3333, 1.0, 0.2375], ["N", 0.1667, 0.1667, 0.2375], ["N", 0.3333, 0.5, 0.2375], ["N", 0.5, 0.8333, 0.2375], ["N", 0.5, 0.3333, 0.2375], ["N", 0.6667, 0.6667, 0.2375], ["N", 0.8333, 1.0, 0.2375], ["N", 0.6667, 0.1667, 0.2375], ["N", 0.8333, 0.5, 0.2375], ["N", 0.0, 0.8333, 0.2375], ["N", 1.0, 0.3333, 0.2375], ["H", 0.3333, 1.0, 0.2594], ["H", 0.1667, 0.1667, 0.2594], ["H", 0.3333, 0.5, 0.2594], ["H", 0.5, 0.8333, 0.2594], ["H", 0.6667, 0.6667, 0.2594], ["H", 0.6667, 0.1667, 0.2594], ["H", 0.8333, 0.5, 0.2594], ["H", 0.0, 0.8333, 0.2594], ["H", 1.0, 0.3333, 0.2594], ["O", 0.4856, 0.1633, 0.6884], ["Hf", 0.3162, 0.9788, 0.6701], ["O", 0.6651, 0.5022, 0.7876], ["O", 0.1207, 0.0682, 0.8078], ["O", 0.7928, 0.9557, 0.7977], ["O", 0.6256, 0.875, 0.7486], ["O", 0.9337, 0.3221, 0.898], ["O", 0.5185, 0.5172, 0.6432], ["O", 0.1257, 0.2902, 0.6428], ["O", 0.4931, 0.0257, 0.6419], ["O", 0.8165, 0.6585, 0.6444], ["O", 0.0516, 0.6636, 0.7967], ["O", 0.3802, 0.911, 0.7436], ["Ga", 0.7215, 0.0385, 0.7697], ["O", 0.6466, 0.3588, 0.8462], ["Hf", 0.7693, 0.3621, 0.88], ["O", 0.2635, 0.9211, 0.7876], ["O", 0.6322, 0.1514, 0.7509], ["Hf", 0.8599, 0.5764, 0.7753], ["O", 0.038, 0.2078, 0.6958], ["O", 0.2276, 0.3606, 0.9597], ["Hf", 0.3846, 0.562, 0.9379], ["O", 0.1385, 0.7023, 0.9113], ["O", 0.4484, 0.7554, 0.9152], ["Hf", 0.2093, 0.7443, 0.7636], ["Hf", 0.0865, 0.8779, 0.8106], ["Ga", 0.5098, 0.6739, 0.657], ["O", 0.5709, 0.6065, 0.9093], ["O", 0.167, 0.5066, 0.6878], ["O", 0.5232, 0.5137, 0.8506], ["O", 0.4054, 0.2162, 0.7432], ["Ga", 0.9416, 0.9552, 0.9223], ["Ga", 0.0345, 0.1793, 0.7375], ["O", 0.1862, 0.8122, 0.6428], ["Ga", 0.6878, 0.2554, 0.8179], ["O", 0.9916, 0.4902, 0.9611], ["O", 0.5039, 0.6722, 0.6963], ["Hf", 0.369, 0.5426, 0.7768], ["O", 0.8833, 0.7607, 0.8005], ["Ga", 0.7312, 0.7729, 0.7863], ["O", 0.774, 0.7098, 0.7501], ["Hf", 0.1461, 0.2452, 0.821], ["O", 0.0384, 0.3151, 0.7999], ["Ga", 0.0066, 0.6407, 0.9436], ["O", 0.7613, 0.2082, 0.8519], ["O", 0.6646, 0.0834, 0.8045], ["Hf", 0.4836, 0.8418, 0.7192], ["Hf", 0.0974, 0.3097, 0.8815], ["O", 0.3379, 0.3759, 0.8009], ["Hf", 0.6517, 0.1546, 0.67], ["O", 0.1381, 0.4383, 0.8489], ["Hf", 0.7766, 0.0409, 0.8368], ["O", 0.6773, 0.8207, 0.6435], ["O", 0.0364, 0.021, 0.9581], ["Hf", 0.1581, 0.1519, 0.6703], ["O", 0.9768, 0.1463, 0.8515], ["O", 0.1879, 0.3552, 0.7453], ["O", 0.8187, 0.7811, 0.6987], ["O", 0.5063, 0.216, 0.8029], ["Ga", 0.8021, 0.2875, 0.7355], ["O", 0.3283, 0.6723, 0.9626], ["O", 0.8504, 0.5423, 0.9103], ["O", 0.9839, 0.9861, 0.6453], ["Hf", 0.4268, 0.4037, 0.884], ["Ga", 0.1986, 0.1921, 0.9425], ["O", 0.8454, 0.4079, 0.801], ["Ga", 0.9506, 0.8409, 0.7308], ["O", 0.9405, 0.5267, 0.8576], ["O", 0.6334, 0.3507, 0.9584], ["O", 0.0372, 0.5094, 0.6438], ["O", 0.367, 0.9962, 0.909], ["O", 0.6663, 0.1889, 0.9114], ["Hf", 0.4764, 0.1744, 0.9297], ["O", 0.1711, 0.0011, 0.6906], ["O", 0.291, 0.1269, 0.6423], ["Hf", 0.4426, 0.0985, 0.7671], ["O", 0.7611, 0.936, 0.9207], ["Ga", 0.616, 0.7969, 0.8974], ["O", 0.8628, 0.4663, 0.7425], ["O", 0.0238, 0.0151, 0.7435], ["O", 0.6688, 0.3428, 0.6443], ["O", 0.3526, 0.6636, 0.6413], ["Hf", 0.9948, 0.333, 0.6694], ["Ga", 0.6419, 0.6343, 0.7201], ["Hf", 0.8171, 0.1493, 0.9226], ["O", 0.8245, 0.2912, 0.6947], ["O", 0.5285, 0.5391, 0.9614], ["O", 0.3351, 0.2367, 0.9141], ["Ga", 0.8385, 0.8266, 0.6608], ["O", 0.2342, 0.6038, 0.792], ["Ga", 0.2037, 0.6623, 0.6626], ["O", 0.5866, 0.3684, 0.9021], ["Hf", 0.33, 0.8383, 0.9331], ["O", 0.8394, 0.1749, 0.9622], ["O", 0.9413, 0.8194, 0.9019], ["Hf", 0.2973, 0.4747, 0.7136], ["Hf", 0.5303, 0.4087, 0.8169], ["O", 0.6227, 0.4749, 0.6986], ["O", 0.0424, 0.7488, 0.745], ["O", 0.1083, 0.8375, 0.8501], ["Hf", 0.0118, 0.7062, 0.8814], ["O", 0.8251, 0.1934, 0.6433], ["O", 0.8484, 0.6609, 0.9596], ["Hf", 0.0449, 0.4841, 0.8172], ["O", 0.256, 0.2796, 0.8598], ["O", 0.3322, 0.1559, 0.9624], ["Ga", 0.6639, 0.4923, 0.6597], ["O", 0.2837, 0.4512, 0.903], ["O", 0.163, 0.8067, 0.9607], ["Ga", 0.4627, 0.2968, 0.7088], ["O", 0.4765, 0.004, 0.9587], ["O", 0.67, 0.8872, 0.8633], ["O", 0.8749, 0.1776, 0.7488], ["O", 0.3176, 0.6484, 0.7395], ["O", 0.0314, 0.1504, 0.9139], ["O", 0.3138, 0.809, 0.6884], ["O", 0.4704, 0.5224, 0.7398], ["Hf", 0.6825, 0.5229, 0.9342], ["O", 0.3232, 0.323, 0.6916], ["O", 0.6116, 0.9902, 0.6921], ["O", 0.5455, 0.6644, 0.7944]]}, "structure_after_r2scan": {"lattice_angstrom": [[9.567, 5.524, 0.0], [-9.567, 5.524, 0.0], [0.0, 0.0, 46.444]], "sites_fractional": [["Ga", 0.0023, 0.5006, 0.6045], ["Ga", 0.1667, 0.8298, 0.604], ["Ga", 0.9991, 0.9993, 0.6051], ["Ga", 0.1608, 0.328, 0.6042], ["Ga", 0.3334, 0.665, 0.6018], ["Ga", 0.3286, 0.161, 0.6041], ["Ga", 0.4986, 0.4978, 0.6031], ["Ga", 0.6687, 0.8339, 0.6032], ["Ga", 0.4965, 0.0003, 0.6034], ["Ga", 0.6656, 0.3311, 0.6046], ["Ga", 0.8314, 0.6636, 0.604], ["Ga", 0.8315, 0.1687, 0.6041], ["N", 0.167, 0.6648, 0.5894], ["N", 0.3297, 0.9969, 0.5893], ["N", 0.1632, 0.1634, 0.5901], ["N", 0.3303, 0.4946, 0.5904], ["N", 0.5019, 0.8345, 0.5903], ["N", 0.4973, 0.3299, 0.5909], ["N", 0.6661, 0.6655, 0.5896], ["N", 0.8338, 0.0018, 0.5909], ["N", 0.6649, 0.1665, 0.5899], ["N", 0.8338, 0.4988, 0.5909], ["N", 0.9985, 0.8315, 0.5913], ["N", 0.9981, 0.3331, 0.5899], ["Ga", 0.1662, 0.6664, 0.5479], ["Ga", 0.3328, 0.9996, 0.548], ["Ga", 0.1661, 0.1662, 0.5484], ["Ga", 0.3325, 0.4985, 0.5482], ["Ga", 0.5007, 0.8342, 0.5481], ["Ga", 0.4996, 0.3324, 0.5486], ["Ga", 0.6669, 0.6666, 0.5479], ["Ga", 0.8339, 0.0009, 0.5485], ["Ga", 0.6666, 0.1669, 0.5482], ["Ga", 0.8336, 0.4998, 0.5486], ["Ga", 0.0, 0.8334, 0.5488], ["Ga", 0.9999, 0.3336, 0.5483], ["N", 0.0, 0.5, 0.5344], ["N", 0.1667, 0.8333, 0.5344], ["N", 0.0, 0.0, 0.5344], ["N", 0.1667, 0.3333, 0.5344], ["N", 0.3333, 0.6667, 0.5344], ["N", 0.3333, 0.1667, 0.5344], ["N", 0.5, 0.5, 0.5344], ["N", 0.6667, 0.8333, 0.5344], ["N", 0.5, 0.0, 0.5344], ["N", 0.6667, 0.3333, 0.5344], ["N", 0.8333, 0.6667, 0.5344], ["N", 0.8333, 0.1667, 0.5344], ["Ga", 0.0, 0.5, 0.4923], ["Ga", 0.1667, 0.8333, 0.4923], ["Ga", 0.0, 0.0, 0.4923], ["Ga", 0.1667, 0.3333, 0.4923], ["Ga", 0.3333, 0.6667, 0.4923], ["Ga", 0.3333, 0.1667, 0.4923], ["Ga", 0.5, 0.5, 0.4923], ["Ga", 0.6667, 0.8333, 0.4923], ["Ga", 0.5, 0.0, 0.4923], ["Ga", 0.6667, 0.3333, 0.4923], ["Ga", 0.8333, 0.6667, 0.4923], ["Ga", 0.8333, 0.1667, 0.4923], ["N", 0.1667, 0.6667, 0.4785], ["N", 0.3333, 1.0, 0.4785], ["N", 0.1667, 0.1667, 0.4785], ["N", 0.3333, 0.5, 0.4785], ["N", 0.5, 0.8333, 0.4785], ["N", 0.5, 0.3333, 0.4785], ["N", 0.6667, 0.6667, 0.4785], ["N", 0.8333, 1.0, 0.4785], ["N", 0.6667, 0.1667, 0.4785], ["N", 0.8333, 0.5, 0.4785], ["N", 0.0, 0.8333, 0.4785], ["N", 1.0, 0.3333, 0.4785], ["Ga", 0.1667, 0.6667, 0.4364], ["Ga", 0.3333, 1.0, 0.4364], ["Ga", 0.1667, 0.1667, 0.4364], ["Ga", 0.3333, 0.5, 0.4364], ["Ga", 0.5, 0.8333, 0.4364], ["Ga", 0.5, 0.3333, 0.4364], ["Ga", 0.6667, 0.6667, 0.4364], ["Ga", 0.8333, 1.0, 0.4364], ["Ga", 0.6667, 0.1667, 0.4364], ["Ga", 0.8333, 0.5, 0.4364], ["Ga", 0.0, 0.8333, 0.4364], ["Ga", 1.0, 0.3333, 0.4364], ["N", 0.0, 0.5, 0.4226], ["N", 0.1667, 0.8333, 0.4226], ["N", 0.0, 0.0, 0.4226], ["N", 0.1667, 0.3333, 0.4226], ["N", 0.3333, 0.6667, 0.4226], ["N", 0.3333, 0.1667, 0.4226], ["N", 0.5, 0.5, 0.4226], ["N", 0.6667, 0.8333, 0.4226], ["N", 0.5, 0.0, 0.4226], ["N", 0.6667, 0.3333, 0.4226], ["N", 0.8333, 0.6667, 0.4226], ["N", 0.8333, 0.1667, 0.4226], ["Ga", 0.0, 0.5, 0.3804], ["Ga", 0.1667, 0.8333, 0.3804], ["Ga", 0.0, 0.0, 0.3804], ["Ga", 0.1667, 0.3333, 0.3804], ["Ga", 0.3333, 0.6667, 0.3804], ["Ga", 0.3333, 0.1667, 0.3804], ["Ga", 0.5, 0.5, 0.3804], ["Ga", 0.6667, 0.8333, 0.3804], ["Ga", 0.5, 0.0, 0.3804], ["Ga", 0.6667, 0.3333, 0.3804], ["Ga", 0.8333, 0.6667, 0.3804], ["Ga", 0.8333, 0.1667, 0.3804], ["N", 0.1667, 0.6667, 0.3666], ["N", 0.3333, 1.0, 0.3666], ["N", 0.1667, 0.1667, 0.3666], ["N", 0.3333, 0.5, 0.3666], ["N", 0.5, 0.8333, 0.3666], ["N", 0.5, 0.3333, 0.3666], ["N", 0.6667, 0.6667, 0.3666], ["N", 0.8333, 1.0, 0.3666], ["N", 0.6667, 0.1667, 0.3666], ["N", 0.8333, 0.5, 0.3666], ["N", 0.0, 0.8333, 0.3666], ["N", 1.0, 0.3333, 0.3666], ["H", 0.3333, 1.0, 0.3447], ["H", 0.1667, 0.1667, 0.3447], ["H", 0.3333, 0.5, 0.3447], ["H", 0.5, 0.8333, 0.3447], ["H", 0.6667, 0.6667, 0.3447], ["H", 0.6667, 0.1667, 0.3447], ["H", 0.8333, 0.5, 0.3447], ["H", 0.0, 0.8333, 0.3447], ["H", 1.0, 0.3333, 0.3447], ["Ga", 0.0009, 0.4988, 0.9995], ["Ga", 0.1685, 0.8333, 0.9996], ["Ga", 0.0058, 0.002, 0.9982], ["Ga", 0.1734, 0.3385, 0.9987], ["Ga", 0.3294, 0.6676, 0.0019], ["Ga", 0.3343, 0.1655, 0.0012], ["Ga", 0.5009, 0.501, 0.001], ["Ga", 0.6683, 0.8352, 0.0069], ["Ga", 0.4991, 0.0046, 0.9981], ["Ga", 0.6655, 0.3375, 0.998], ["Ga", 0.8389, 0.6676, 0.9999], ["Ga", 0.8361, 0.1721, 0.0005], ["N", 0.165, 0.6668, 0.0151], ["N", 0.3333, 0.9983, 0.0145], ["N", 0.167, 0.1688, 0.0135], ["N", 0.3369, 0.5043, 0.0145], ["N", 0.5016, 0.8378, 0.0134], ["N", 0.5002, 0.3354, 0.0143], ["N", 0.6713, 0.6689, 0.0141], ["N", 0.8376, 0.0021, 0.0131], ["N", 0.6661, 0.1703, 0.0127], ["N", 0.832, 0.4989, 0.0138], ["N", 0.002, 0.8358, 0.0133], ["N", 0.0057, 0.3347, 0.0137], ["Ga", 0.1654, 0.6665, 0.0561], ["Ga", 0.3329, 0.9993, 0.0558], ["Ga", 0.1667, 0.1674, 0.0553], ["Ga", 0.3331, 0.4997, 0.056], ["Ga", 0.4985, 0.8345, 0.0563], ["Ga", 0.5004, 0.3332, 0.0558], ["Ga", 0.6676, 0.6652, 0.0566], ["Ga", 0.8365, 0.0023, 0.0561], ["Ga", 0.6659, 0.1676, 0.055], ["Ga", 0.8329, 0.499, 0.0554], ["Ga", 0.0008, 0.8339, 0.0553], ["Ga", 0.0019, 0.3345, 0.0554], ["N", 0.0, 0.5, 0.0697], ["N", 0.1667, 0.8333, 0.0697], ["N", 0.0, 0.0, 0.0697], ["N", 0.1667, 0.3333, 0.0697], ["N", 0.3333, 0.6667, 0.0697], ["N", 0.3333, 0.1667, 0.0697], ["N", 0.5, 0.5, 0.0697], ["N", 0.6667, 0.8333, 0.0697], ["N", 0.5, 0.0, 0.0697], ["N", 0.6667, 0.3333, 0.0697], ["N", 0.8333, 0.6667, 0.0697], ["N", 0.8333, 0.1667, 0.0697], ["Ga", 0.0, 0.5, 0.1118], ["Ga", 0.1667, 0.8333, 0.1118], ["Ga", 0.0, 0.0, 0.1118], ["Ga", 0.1667, 0.3333, 0.1118], ["Ga", 0.3333, 0.6667, 0.1118], ["Ga", 0.3333, 0.1667, 0.1118], ["Ga", 0.5, 0.5, 0.1118], ["Ga", 0.6667, 0.8333, 0.1118], ["Ga", 0.5, 0.0, 0.1118], ["Ga", 0.6667, 0.3333, 0.1118], ["Ga", 0.8333, 0.6667, 0.1118], ["Ga", 0.8333, 0.1667, 0.1118], ["N", 0.1667, 0.6667, 0.1256], ["N", 0.3333, 1.0, 0.1256], ["N", 0.1667, 0.1667, 0.1256], ["N", 0.3333, 0.5, 0.1256], ["N", 0.5, 0.8333, 0.1256], ["N", 0.5, 0.3333, 0.1256], ["N", 0.6667, 0.6667, 0.1256], ["N", 0.8333, 1.0, 0.1256], ["N", 0.6667, 0.1667, 0.1256], ["N", 0.8333, 0.5, 0.1256], ["N", 0.0, 0.8333, 0.1256], ["N", 1.0, 0.3333, 0.1256], ["Ga", 0.1667, 0.6667, 0.1678], ["Ga", 0.3333, 1.0, 0.1678], ["Ga", 0.1667, 0.1667, 0.1678], ["Ga", 0.3333, 0.5, 0.1678], ["Ga", 0.5, 0.8333, 0.1678], ["Ga", 0.5, 0.3333, 0.1678], ["Ga", 0.6667, 0.6667, 0.1678], ["Ga", 0.8333, 1.0, 0.1678], ["Ga", 0.6667, 0.1667, 0.1678], ["Ga", 0.8333, 0.5, 0.1678], ["Ga", 0.0, 0.8333, 0.1678], ["Ga", 1.0, 0.3333, 0.1678], ["N", 0.0, 0.5, 0.1815], ["N", 0.1667, 0.8333, 0.1815], ["N", 0.0, 0.0, 0.1815], ["N", 0.1667, 0.3333, 0.1815], ["N", 0.3333, 0.6667, 0.1815], ["N", 0.3333, 0.1667, 0.1815], ["N", 0.5, 0.5, 0.1815], ["N", 0.6667, 0.8333, 0.1815], ["N", 0.5, 0.0, 0.1815], ["N", 0.6667, 0.3333, 0.1815], ["N", 0.8333, 0.6667, 0.1815], ["N", 0.8333, 0.1667, 0.1815], ["Ga", 0.0, 0.5, 0.2237], ["Ga", 0.1667, 0.8333, 0.2237], ["Ga", 0.0, 0.0, 0.2237], ["Ga", 0.1667, 0.3333, 0.2237], ["Ga", 0.3333, 0.6667, 0.2237], ["Ga", 0.3333, 0.1667, 0.2237], ["Ga", 0.5, 0.5, 0.2237], ["Ga", 0.6667, 0.8333, 0.2237], ["Ga", 0.5, 0.0, 0.2237], ["Ga", 0.6667, 0.3333, 0.2237], ["Ga", 0.8333, 0.6667, 0.2237], ["Ga", 0.8333, 0.1667, 0.2237], ["N", 0.1667, 0.6667, 0.2375], ["N", 0.3333, 1.0, 0.2375], ["N", 0.1667, 0.1667, 0.2375], ["N", 0.3333, 0.5, 0.2375], ["N", 0.5, 0.8333, 0.2375], ["N", 0.5, 0.3333, 0.2375], ["N", 0.6667, 0.6667, 0.2375], ["N", 0.8333, 1.0, 0.2375], ["N", 0.6667, 0.1667, 0.2375], ["N", 0.8333, 0.5, 0.2375], ["N", 0.0, 0.8333, 0.2375], ["N", 1.0, 0.3333, 0.2375], ["H", 0.3333, 1.0, 0.2594], ["H", 0.1667, 0.1667, 0.2594], ["H", 0.3333, 0.5, 0.2594], ["H", 0.5, 0.8333, 0.2594], ["H", 0.6667, 0.6667, 0.2594], ["H", 0.6667, 0.1667, 0.2594], ["H", 0.8333, 0.5, 0.2594], ["H", 0.0, 0.8333, 0.2594], ["H", 1.0, 0.3333, 0.2594], ["O", 0.4832, 0.1635, 0.6888], ["Hf", 0.3139, 0.9784, 0.6705], ["O", 0.6581, 0.5091, 0.7903], ["O", 0.1233, 0.0664, 0.8081], ["O", 0.793, 0.9567, 0.7978], ["O", 0.6236, 0.8763, 0.7483], ["O", 0.9309, 0.3175, 0.8984], ["O", 0.516, 0.5167, 0.6435], ["O", 0.123, 0.2891, 0.6429], ["O", 0.4911, 0.0268, 0.642], ["O", 0.8134, 0.6579, 0.6446], ["O", 0.0438, 0.6597, 0.7969], ["O", 0.3729, 0.907, 0.7434], ["Ga", 0.7177, 0.0375, 0.77], ["O", 0.6348, 0.3463, 0.8473], ["Hf", 0.7652, 0.3572, 0.8803], ["O", 0.2603, 0.9153, 0.7883], ["O", 0.6243, 0.1465, 0.7509], ["Hf", 0.8501, 0.5735, 0.7763], ["O", 0.0345, 0.2076, 0.6959], ["O", 0.2265, 0.3582, 0.9598], ["Hf", 0.3825, 0.5596, 0.9377], ["O", 0.137, 0.7023, 0.9109], ["O", 0.4456, 0.7528, 0.9148], ["Hf", 0.203, 0.7405, 0.7638], ["Hf", 0.0831, 0.8737, 0.8108], ["Ga", 0.5059, 0.6723, 0.6574], ["O", 0.5676, 0.6041, 0.9096], ["O", 0.1635, 0.5057, 0.688], ["O", 0.5233, 0.511, 0.8512], ["O", 0.4001, 0.2147, 0.7435], ["Ga", 0.9376, 0.9514, 0.9226], ["Ga", 0.0275, 0.1778, 0.7376], ["O", 0.1847, 0.8125, 0.6428], ["Ga", 0.6805, 0.2491, 0.8185], ["O", 0.9934, 0.4915, 0.9612], ["O", 0.4992, 0.6706, 0.6965], ["Hf", 0.3668, 0.5455, 0.7773], ["O", 0.8799, 0.762, 0.8007], ["Ga", 0.7261, 0.7716, 0.7868], ["O", 0.768, 0.7066, 0.7505], ["Hf", 0.1433, 0.2414, 0.8209], ["O", 0.0279, 0.3069, 0.801], ["Ga", 0.0038, 0.639, 0.9431], ["O", 0.7632, 0.2077, 0.852], ["O", 0.6602, 0.08, 0.805], ["Hf", 0.4799, 0.8401, 0.7194], ["Hf", 0.0948, 0.308, 0.8813], ["O", 0.3348, 0.3787, 0.8015], ["Hf", 0.6495, 0.1546, 0.6703], ["O", 0.1309, 0.4376, 0.8495], ["Hf", 0.777, 0.0405, 0.8367], ["O", 0.6741, 0.8192, 0.6438], ["O", 0.0331, 0.0172, 0.9584], ["Hf", 0.1562, 0.1519, 0.6707], ["O", 0.9769, 0.1438, 0.8518], ["O", 0.1815, 0.3529, 0.7456], ["O", 0.8136, 0.7793, 0.699], ["O", 0.5007, 0.2112, 0.8026], ["Ga", 0.7928, 0.2854, 0.7356], ["O", 0.329, 0.6716, 0.9626], ["O", 0.8489, 0.5377, 0.9113], ["O", 0.9811, 0.985, 0.6456], ["Hf", 0.4241, 0.4, 0.8841], ["Ga", 0.1949, 0.1891, 0.9421], ["O", 0.8359, 0.405, 0.8016], ["Ga", 0.9439, 0.8381, 0.7314], ["O", 0.9322, 0.5224, 0.8581], ["O", 0.6318, 0.3494, 0.9589], ["O", 0.035, 0.5089, 0.6438], ["O", 0.3676, 0.9946, 0.9089], ["O", 0.6638, 0.1855, 0.912], ["Hf", 0.4737, 0.1717, 0.9297], ["O", 0.1689, 0.0013, 0.6909], ["O", 0.2882, 0.1265, 0.6425], ["Hf", 0.435, 0.0933, 0.7668], ["O", 0.7563, 0.9307, 0.9213], ["Ga", 0.6132, 0.7937, 0.8971], ["O", 0.84, 0.4612, 0.7427], ["O", 0.0146, 0.0125, 0.7437], ["O", 0.6659, 0.3429, 0.6445], ["O", 0.3496, 0.6633, 0.6415], ["Hf", 0.9916, 0.3324, 0.6696], ["Ga", 0.6366, 0.6325, 0.7205], ["Hf", 0.8135, 0.1448, 0.9224], ["O", 0.8221, 0.2921, 0.6949], ["O", 0.5262, 0.5381, 0.9617], ["O", 0.3317, 0.2319, 0.9139], ["Ga", 0.8355, 0.8257, 0.6611], ["O", 0.2253, 0.5981, 0.7923], ["Ga", 0.1999, 0.6616, 0.6629], ["O", 0.5852, 0.3667, 0.9029], ["Hf", 0.328, 0.836, 0.9327], ["O", 0.8364, 0.1686, 0.9622], ["O", 0.9338, 0.8118, 0.903], ["Hf", 0.2916, 0.4722, 0.7142], ["Hf", 0.5212, 0.3996, 0.8178], ["O", 0.6183, 0.4741, 0.6988], ["O", 0.0363, 0.7473, 0.7458], ["O", 0.1019, 0.8334, 0.8504], ["Hf", 0.0059, 0.7022, 0.8815], ["O", 0.8225, 0.1937, 0.6434], ["O", 0.8456, 0.6588, 0.9599], ["Hf", 0.0377, 0.4789, 0.8172], ["O", 0.2556, 0.2795, 0.8593], ["O", 0.3293, 0.154, 0.9624], ["Ga", 0.6612, 0.4921, 0.6601], ["O", 0.2806, 0.4465, 0.9031], ["O", 0.1614, 0.805, 0.9606], ["Ga", 0.4595, 0.2963, 0.7092], ["O", 0.4732, 0.0009, 0.959], ["O", 0.6715, 0.8885, 0.8637], ["O", 0.8699, 0.1795, 0.749], ["O", 0.3134, 0.6459, 0.74], ["O", 0.0303, 0.1465, 0.914], ["O", 0.3093, 0.8074, 0.6886], ["O", 0.4656, 0.5209, 0.7403], ["Hf", 0.6803, 0.5212, 0.9343], ["O", 0.3201, 0.322, 0.6921], ["O", 0.6058, 0.9902, 0.6924], ["O", 0.5394, 0.6761, 0.7945]]}, "definitions": "The barrier for holes is the channel's valence edge less the insulator's, and that for electrons is the insulator's conduction edge less the channel's. By our own rule, the glass's valence edge passes over one filled level for every 20 anions, which in oxides usually puts it 0.2 to 0.7 eV under the highest, and with nitrogen can put it further. Its conduction edge passes over up to as many empty levels that are spread over fewer than ten atoms.", "notes_on_the_results": {"known_limit": "Against 12 measured cases on GaN and SiC, ten of this method's conduction edges were within about 0.8 eV, as often high as low. MgO's was about 3 eV too low, and that of an oxide of Al and Ti 1.5 eV too high. So a change in the barrier for electrons between insulators was no better than predicting none. "}, "run_times": ["r²SCAN and HSE06 on the channel's crystal (4 atoms): 11 s on 16 vCPUs (Intel Xeon).", "melt, quench and vibrations of the glass with PET-MAD, 6 runs (112 atoms): 1,640 to 2,486 s each on 4 vCPUs (AMD EPYC).", "r²SCAN relaxation of the glass in the DFT code, 6 runs (112 atoms): 163 to 326 s each on 16 vCPUs (AMD EPYC, Intel Xeon).", "levels of the glass in the DFT code, once with HSE06 and twice with dielectric-dependent PBE0, 6 runs (112 atoms): 487 to 642 s each on 16 vCPUs (AMD EPYC).", "melt and quench of the insulator on the channel with PET-MAD, 10 runs (289 atoms): 769 to 1,496 s each on 16 vCPUs (AMD EPYC, Intel Xeon).", "r²SCAN relaxation of the stack in the DFT code, 10 runs (379 atoms): 390 to 1,091 s each on 16 vCPUs (AMD EPYC)."]}